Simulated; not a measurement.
{"formula": "Sm5Tl3", "space_group": "I4/mcm", "property": "phonon-limited electrical resistivity", "method": {"name": "An attempt at harmonic phonons and their coupling to the electrons by linear response in r²SCAN, without spin–orbit coupling", "program": "our DFT code", "known_error": "In our tests, several metals that have been made had an imaginary phonon in PBEsol, and of the 48 that didn't, three had one in r²SCAN."}, "notes": ["The run wasn't on the structure given, but on the one to which it relaxes again in r²SCAN without moments.", "The remaining notes are on the crystal's structure and ground state.", "Sm is calculated as trivalent, with its 4f electrons held in the core, so their moment and levels are left out. Its PAW file is pslibrary's, regenerated with an added f projector that was set by agreement with VASP.", "The ground state's values with spin–orbit coupling are our DFT code's without it, plus the changes that VASP finds in r²SCAN, since our DFT code can't add it with our PAW files that hold 4f electrons in the core."], "caution": "The crystal's structure or ground state is in some doubt; see the notes after the results.", "values": {"resistivity_300K_microohm_cm": null}, "structure": {"cell": {"a": 12.39, "c": 6.23}, "sites": [["Sm", "4b", 0, 0.5, 0.25], ["Sm", "16k", 0.0851, 0.217, 0], ["Tl", "4a", 0, 0, 0.25], ["Tl", "8h", 0.1599, 0.6599, 0]], "relaxed_in": "r²SCAN", "starting_structure": "a calculated one from the Materials Project"}, "ground_state": {"method": "r²SCAN", "program": "our DFT code", "energy_above_hull_meV_per_atom": 0, "magnetic_order_without_4f_moments": "ferromagnetic", "kind_of_order_is_decided_in_this_method": false}, "notes_on_the_results": {"notes": ["No value is given. The ground state has moments, which a run in PBEsol didn't keep, and this calculation is of the crystal without them.", "Its phonons are real at the calculated wavevectors but come out imaginary between them, as they do in a crystal that is nearly unstable, or on a mesh that is too coarse. One such is 1.4i meV, which may be a real instability or the interpolation's fault. No larger mesh was tried, by our limits on a calculation's memory and time.", "The remaining notes are on the crystal's structure and ground state.", "Learned potentials relaxed some other structures of this formula and put them higher, and DFT didn't calculate them, so one may still be lower.", "The magnetic order is undecided, since the lowest states are too close to rank with confidence. DFT often gives a metal weak moments, outside its 4f shells, that the real one lacks, so this one's may not be real. In the real crystal, ordered 4f spins can induce such weak moments, and set their order."]}, "run_times": {"this_property": ["Our DFT code, r²SCAN single point, 2 runs (16 atoms): 17 s (24 k-points) and 19 s (180 k-points) on 4 vCPUs.", "Our DFT code, r²SCAN relaxation (16 atoms, 81 k-points, 4 steps): 15 s on 16 vCPUs (Intel Xeon).", "Our DFT code, r²SCAN DFPT electron–phonon coupling with its ground state, Boltzmann resistivity and Eliashberg equations, completed despite an imaginary phonon (16 atoms, 81 k-points, 3-point q-mesh, 1,536-point fine k- and q-mesh): 2.9 h on 60 vCPUs (Intel Xeon).", "Together these used 176 vCPU-hours."]}}